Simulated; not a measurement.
{"formula": "NaPdIO6", "space_group": "P312", "property": "band gap", "method": {"name": "HSE06, without phonons or spin–orbit coupling, but for the values that name the coupling", "program": "dft", "known_error": "We have no test on such crystals, and in our tests on nine compounds of Pd, Pt or Ir without moments, none an oxide, fluoride or chloride, HSE06 missed the measured gap by 0.3 eV on average, either way."}, "notes": ["If this gap lies between the filled and the empty d levels of Pd, excitations within that shell can absorb light far below it.", "HSE06's band edges were sought on its k-mesh, at points where the ground state's bands lie at or near their edges, and where its own levels pointed to a narrower gap. So a place that symmetry doesn't fix is usually taken from those bands, and is only rough.", "The change that spin–orbit coupling makes to the gap is from HSE06 made self-consistent with it.", "Coordinates of k are in the reciprocal axes of the conventional cell."], "values": {"band_gap_eV": 3.34, "gap_type": "indirect", "valence_top_at": "near k = (0.33, 0.33, 0.02)", "conduction_bottom_at": "near k = (0.67, −0.33, 0.37)", "least_direct_gap_eV": 3.45, "least_direct_gap_at": "near k = (0.67, −0.33, 0.22)", "band_gap_with_spin_orbit_eV": 3.29, "least_direct_gap_with_spin_orbit_eV": 3.39}, "structure": {"cell": {"a": 5.129, "c": 5.129}, "sites": [["Na", "1a", 0, 0, 0], ["Pd", "1d", "1/3", "2/3", 0.5], ["I", "1f", "2/3", "1/3", 0.5], ["O", "6l", 0.3742, 0.0149, 0.7077]], "relaxed_in": "r²SCAN", "starting_structure": "a calculated one from the Open Quantum Materials Database"}, "ground_state": {"method": "r²SCAN", "program": "dft", "energy_above_hull_meV_per_atom": 0, "band_gap_eV": 2.05, "band_gap_with_spin_orbit_eV": 2.01, "magnetic_order": "none"}, "run_times": {"this_property": ["HSE06 single point with band energies, 2 runs (9 atoms, bands at 3 k-points): 12 s (4×4×4 k-mesh) and 15 s (96 k-points) on 16 vCPUs (AMD EPYC).", "HSE06+SOC single point with band energies (9 atoms, 4×4×4 k-mesh, bands at 3 k-points): 4.5 min on 16 vCPUs (Intel Xeon).", "Together these used 78 vCPU-minutes."]}}